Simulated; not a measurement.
{"formula": "Y2Se3", "space_group": "C2/m", "property": "band gap", "method": {"name": "HSE06, without phonons or spin–orbit coupling, but for the values that name the coupling", "program": "dft", "known_error": "In our tests on 150 semiconductors to which it gave 1 to 4 eV, HSE06 missed the measured gap by 0.3 eV on average, and was up to about 1 eV too narrow in ionic ones."}, "notes": ["The change that spin–orbit coupling makes to the gap is from HSE06 made self-consistent with it.", "In our tests on 16 gaps under 4 eV, HSE06 with the coupling was 0.2 eV narrower than measured on average, and it can be 1 eV narrower in an ionic crystal.", "Coordinates of k are in the reciprocal axes of the conventional cell."], "structure": {"cell": {"a": 7.066, "b": 12.226, "c": 6.989, "beta": 109.53}, "sites": [["Y", "2a", 0, 0, 0], ["Y", "2d", 0, 0.5, 0.5], ["Y", "4g", 0, 0.3316, 0], ["Se", "4i", 0.2584, 0, 0.7535], ["Se", "8j", 0.2491, 0.3364, 0.7547]], "relaxed_in": "r²SCAN+rVV10", "starting_structure": "a calculated one from the Alexandria database"}, "values": {"band_gap_eV": 1.97, "gap_type": "indirect", "valence_top_at": "Γ", "conduction_bottom_at": "zone-boundary point k = (0, 1, 0)", "least_direct_gap_eV": 2.5, "least_direct_gap_at": "zone-boundary point k = (0, 1, 0)", "band_gap_with_spin_orbit_eV": 1.84, "least_direct_gap_with_spin_orbit_eV": 2.47}, "ground_state": {"method": "r²SCAN+rVV10", "program": "dft", "energy_above_hull_meV_per_atom": 0, "band_gap_eV": 1.55, "magnetic_order": "none"}, "run_times": {"this_property": ["HSE06 single point with band energies, 2 runs (10 atoms): 21 s (18 k-points, bands at 3 k-points) and 24 s (36 k-points, bands at 2 k-points) on 16 vCPUs (AMD EPYC).", "r²SCAN+SOC single point with band energies (10 atoms, 3×3×3 k-mesh, with a search for the band edges over many further k-points): 12 s on 16 vCPUs (AMD EPYC).", "HSE06+SOC single point with band energies (10 atoms, 18 k-points, bands at 1 k-point): 2.2 min on 16 vCPUs (AMD EPYC).", "r²SCAN single point, 2 runs (10 atoms): 11 s (36 k-points) and 23 s (135 k-points) on 4 vCPUs (AMD EPYC).", "r²SCAN single point with band energies, 2 runs (10 atoms, 36 k-points): 9 s (bands at 10 k-points) and 20 s (bands at 65 k-points) on 4 vCPUs (AMD EPYC).", "Together these used 55 vCPU-minutes."]}}